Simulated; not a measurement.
{"formula": "Al2MoO4(SeO3)2", "space_group": "Pnma", "property": "relaxed structure and formation energy", "method": {"name": "r²SCAN", "program": "dft", "known_error": "On oxides and halides in our tests, it missed measured formation enthalpies by 0.07 eV per atom and volumes by 1% on average. Its competing phases and elements may have used any of our builds. Put on one zero, their energies agreed within 0.13 meV per atom in nine of ten, but about one magnetic run in fifty ended in another state."}, "notes": ["A learned potential took the relaxation's first steps, and DFT finished it. No distortion of lower symmetry was looked for, except any that an order of spins or orbitals brings, so the crystal may be unstable against one.", "The hull is built from a list of measured and predicted phases of these elements, in the same method. Most of those were relaxed by a learned potential and then loosely by DFT, which in a few left the potential's cell as it was.", "In our tests the cohesive energies of 22 transition metals missed by 0.4 eV per atom on average, and a compound carries its elements' errors in proportion.", "A label such as Se1 counts that element's sites, in the structure's order.", "The formation energy is relative to fcc Al, bcc Mo, trigonal Se and O₂ molecules.", "Our list of phases has no other structure of this formula, so none was compared.", "In a wide-gap oxide of Ti, V, Nb, Ta, Mo or W, the gap in r²SCAN is typically 0 to 15% below the measured edge of absorption, by our tests."], "structure": {"cell": {"a": 8.691, "b": 5.835, "c": 14.863}, "sites": [["Al", "8d", 0.0089, 0.0062, 0.1493], ["Mo", "4c", 0.3358, 0.25, 0.1638], ["Se", "4c", 0.2768, 0.25, 0.4904], ["Se", "4c", 0.3042, 0.25, 0.8091], ["O", "4c", 0.1012, 0.25, 0.7986], ["O", "4c", 0.1314, 0.25, 0.1097], ["O", "4c", 0.3999, 0.25, 0.5852], ["O", "4c", 0.4173, 0.25, 0.2816], ["O", "8d", 0.0797, 0.5199, 0.6141], ["O", "8d", 0.1491, 0.5244, 0.9347], ["O", "8d", 0.1632, 0.5239, 0.2393]], "relaxed_in": "r²SCAN", "before_relaxation": {"source": "a guess, made by putting other elements into another crystal's structure, and relaxing or resizing it with learned potentials", "space_group": "Pnma", "cell": {"a": 8.699, "b": 5.863, "c": 14.955}, "sites": [["Al", "8d", 0.0077, 0.0065, 0.1493], ["Mo", "4c", 0.336, 0.25, 0.1635], ["Se", "4c", 0.2783, 0.25, 0.4913], ["Se", "4c", 0.3051, 0.25, 0.8073], ["O", "4c", 0.1017, 0.25, 0.7989], ["O", "4c", 0.1309, 0.25, 0.1106], ["O", "4c", 0.4039, 0.25, 0.5846], ["O", "4c", 0.4175, 0.25, 0.2808], ["O", "8d", 0.0791, 0.5218, 0.6136], ["O", "8d", 0.1493, 0.5262, 0.9344], ["O", "8d", 0.1631, 0.5255, 0.2377]]}}, "values": {"formation_energy_eV_per_atom": -1.983, "energy_above_hull_meV_per_atom": 0, "cohesive_energy_eV_per_atom": 5.07, "band_gap_eV": 3.98, "gap_is_direct": false, "least_direct_gap_eV": 4.01, "density_g_per_cm3": 4.12, "volume_Å3_per_atom": 12.56, "magnetic_order": "none", "dimensions_of_bonding": 3, "is_polar": false, "nearest_neighbours_Å": {"Se–O": 1.68, "Mo–O": 1.7, "Al–O": 1.86}, "neighbours": {"Al": "6 O at 1.86 to 1.94 Å [AlO₆ octahedron, angles 79 to 101°]", "Mo": "6 O (4 at 1.70 to 1.95 and 2 at 2.46 Å) [MoO₆ octahedron, uneven bonds, angles 68 to 104°]", "Se1 and Se2": "3 O at 1.68 to 1.77 Å [SeO₃ trigonal pyramid]", "O1 and O3": "1 Se at 1.77 Å and 2 Al at 1.94 Å", "O2 and O4": "2 Al at 1.87 to 1.93 Å and 1 Mo at 1.89 to 1.95 Å", "O5": "1 Mo at 1.70 Å", "O6": "1 Se at 1.68 Å and 1 Al at 1.86 Å (Se–O–Al 131°)", "O7": "1 Se at 1.70 Å, 1 Al at 1.90 Å (Se–O–Al 128°) and 1 Mo at 2.46 Å"}, "shortest_distances_of_other_pairs_Å": {"Al–Al": 2.85, "Al–Mo": 3.18}, "lowest_mixture_of_other_formulas": [{"formula": "Al2(SeO3)3", "space_group": "P6_3/m", "share_of_atoms": 0.622, "formation_energy_eV_per_atom": -1.692, "structure_is_by_analogy": true}, {"formula": "Al2Mo3O12", "space_group": "Pbcn", "share_of_atoms": 0.378, "formation_energy_eV_per_atom": -2.462, "structure_is_from": "the Materials Project"}], "energy_above_that_mixture_meV_per_atom": 0}, "notes_on_the_results": {"notes": ["Through its 6 O, Al shares edges with 2 Al and 1 Mo, and corners with 1 Mo and 4 Se. Through its 6 O, Mo shares edges with 2 Al, and corners with 2 Al and 2 Se. Through its 3 O, Se1 shares corners with 4 Al. Through its 3 O, Se2 shares corners with 4 Al and 2 Mo.", "The relaxed crystal is itself among the listed phases, one built by analogy with a form of Ga₂MoSe₂O₁₀.", "No moments survive from a start with parallel spins.", "The band gap is indirect, from Γ to a point near k = (0, 0.38, 0). The least direct gap lies at Γ. Here k is in the reciprocal axes of the conventional cell."]}, "run_times": {"relaxation_and_ground_state": ["The learned potential PET-MAD, first guess at the structure, which DFT may not use (60 atoms): 18 s on 4 vCPUs (Intel Xeon).", "r²SCAN single point, 2 runs (60 atoms): 14 s (12 k-points, spin-polarised) and 19 s (60 k-points) on 16 vCPUs (AMD EPYC).", "r²SCAN relaxation (60 atoms, 12 k-points, 8 steps): 26 s on 16 vCPUs (AMD EPYC).", "r²SCAN single point with band energies, 2 runs (60 atoms, 12 k-points): 16 s (bands at 19 k-points) and 58 s (bands at 81 k-points) on 16 vCPUs (AMD EPYC).", "Together these used 37 vCPU-minutes."]}}